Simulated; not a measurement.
{"formula": "CdGeAs2", "space_group": "I-42d", "property": "relaxed structure and ground state", "method": {"name": "PBE", "program": "dft", "in_general": "The crystal is relaxed with density functional theory in a plane-wave PAW code, using PBE, a GGA functional, with spin. DFT starts from a learned potential's guess (PET-MAD or PET-OMat) where that lies near the starting structure, and from the starting structure too where the guess goes far. A few collinear magnetic orders are tried wherever a moment survives, and the relaxation keeps the starting symmetry unless such an order lowers it. All this is at 0 K, for perfectly ordered crystals, without zero-point energy, spin–orbit coupling, a Hubbard U or long-range dispersion forces."}, "structure": {"cell": {"a": 6.05, "c": 11.48}, "sites": [["Cd", "4a", 0, 0, 0], ["Ge", "4b", 0, 0, 0.5], ["As", "8d", 0.2768, 0.25, 0.125]], "relaxed_in": "PBE", "starting_structure": "a calculated one from the Materials Project", "before_relaxation": {"space_group": "I-42d", "cell": {"a": 5.978, "c": 11.329}, "sites": [["Cd", "4a", 0, 0, 0], ["Ge", "4b", 0, 0, 0.5], ["As", "8d", 0.2788, 0.25, 0.125]]}}, "values": {"volume_Å3_per_atom": 26.26, "density_g_per_cm3": 5.29, "formation_energy_eV_per_atom": -0.097, "band_gap_eV": 0.0, "magnetic_order": "none"}, "notes_on_the_results": {"notes": ["Relaxed CdGeAs₂: space group I-42d, 8 atoms in the primitive cell, 26.26 Å³ per atom, 5.29 g/cm³", "Neighbours: Cd has 4 As at 2.67 Å [CdAs₄ tetrahedron, angles 107 to 115°]. Ge has 4 As at 2.48 Å [GeAs₄ tetrahedron]. As has 2 Ge at 2.48 Å and 2 Cd at 2.67 Å.", "Formation energy: −0.097 eV per atom, from hcp Cd (space group P6_3/mmc), Ge (space group Fd-3m) and grey As (space group R-3m).", "Magnetism: no moments survive from a start with parallel spins.", "Band gap (PBE): none, or under 0.05 eV, as the valence and conduction bands touch or nearly do. They are at most 0.02 eV apart, and the search goes no further. The density of states at the Fermi level, averaged over about 0.1 eV, is under 0.02 per eV per atom."]}, "run_times": {"this_calculation": ["PBE single point, 5 runs (8 atoms): from 3 s (75 k-points, light settings) to 15 s (75 k-points, spin-polarised) on 4 vCPUs, summing to 46 s.", "PBE relaxation (8 atoms, 5×5×5 k-mesh, 5 steps): 34 s on 4 vCPUs (AMD EPYC).", "PBE single point with band energies, 4 runs (8 atoms, 5×5×5 k-mesh): from 8 s (bands at 14 k-points) to 31 s (bands at 71 k-points) on 4 vCPUs, summing to 69 s.", "PBE single point with band energies (8 atoms, 5×5×5 k-mesh, bands at 303 k-points): 15 s on 16 vCPUs (AMD EPYC).", "Together these used 14 vCPU-minutes."]}}